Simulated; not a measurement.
{"material": "amorphous SiO₂/largely crystalline HfO₂ with an oxide layer of U, at 10.9×10¹⁴ cations/cm²", "family": "thinner and thicker dipole layers between amorphous silica and largely crystalline hafnia", "design": {"dopant": "U", "codopant": null, "share": 50, "cations": 12}, "added_cations_1e14_per_cm2": {"U": 10.88}, "method": "Learned potentials made this structure. NEP89 quenched the two films, and PET-MAD relaxed them, and then, with every mass set to 25 u, melted the middle of the stack at 5000 K, held it at 3200 K for 4.5 ps, cooled it to 1400 K in 9 ps and then to 100 K, and relaxed it. r²SCAN at 500 eV (PAW, Γ point, dipole correction) then relaxed it for up to 12 steps, towards 0.12 eV/Å. Atoms tagged 0 stayed where the potentials put them, and those tagged 2 moved as one body. The undoped stacks' and crystalline oxides' values were calculated beforehand in the DFT code, with the same PAW files. A threshold shift is the vacuum step of a blank, which is the same stack with a layer of HfO₂, less this stack's. The blank's layer has as many cations as this one. What HSE06 adds to the blank is taken from a blank with eight. No cell was tested for whether bonds still join the silica to the hafnia.", "check_against_measurements": "At this dose the method failed its check. With La, Al and Y, mean shifts from the blank were 0.37 V off, where predicting no shift gives 0.29, though the three came out in the measured order. From the stack with no layer, which wasn't the check's zero, they were 0.20 V off. The measured values were interpolated or scaled from other doses, and the other elements and quantities are unchecked at this one. No measured shift was compared for U.", "limits": "There is no silicon channel, gate metal or fixed charge, and the layer was put at the interface by hand. The potentials have no explicit long-range electrostatics. PET-MAD's energies favour large dipoles more than r²SCAN's do, so it probably exaggerates differences between layers. The slab's free faces can set its gap. The melt's height is fixed by an assumed volume for each oxide, which the added thickness mostly repeats.", "note": "This is one small glass. Its step scatters from glass to glass by 0.6 to 1.2 V, depending on the layer, so only the mean of many is a prediction. A state's shares are as the DFT code divides it among the atoms, and another division would give other shares.", "zero_of_the_shifts": "The blank only adds HfO₂ to HfO₂, which should shift nothing, yet its vacuum step lies 0.41 ± 0.05 V from that of the stack with no layer, for an unknown cause. So the zero of these shifts is unsure by about that much, and those from the blank were mostly more negative than the measured ones. This layer's mean shift is negative from the blank and positive from the stack with no layer, so the calculation doesn't show which way it moves a threshold.", "threshold_shift_of_all_cells_V": {"mean": -0.301, "standard_error": 0.068, "cells": 117, "mean_from_the_stack_with_no_layer": 0.096}, "r2SCAN": {"vacuum_step_hafnia_less_silica_eV": -0.855, "slab_gap_eV": 1.202, "highest_filled_state_shares": {"O": 0.93, "Si": 0.0, "Hf": 0.06, "U": 0.01}, "lowest_empty_state_shares": {"O": 0.09, "Si": 0.0, "Hf": 0.0, "U": 0.91}, "threshold_shift_V": -1.191, "largest_force_left_eV_per_angstrom": 0.174, "dopants": {"U": {"effective_coordination_number": 4.17, "oxygen_bond_angstrom": 1.995, "share_of_its_oxygens_on_Si": 0.21, "share_of_its_oxygens_on_Hf": 0.32}}, "Si_O_Si_bridges": 42, "oxygens_on_one_Si": 12, "O_O_bonds": 0}, "structure_from_the_learned_potentials": {"cell_angstrom": [10.5, 10.5, 33.0], "elements": "O O O O Si O O Si O O O Si O O Si O O Si O O O O O O O O O O Si O Si O Si O O Si O Si O O O O Si O Si O O Si O O Si Si Si O O Si O O O O O Si Si O Si Si O Si Si Si O O O O O O O O O O Hf Hf Hf Hf Hf O Hf O O Hf Hf O O O O O O O O Hf O O O Hf Hf O Hf O O Hf Hf O Hf O O Hf O O O O O O Hf O O Hf Hf Hf O O Hf Hf Hf O Hf O O O O O O O O O O O O U O U O O O O U O O O O U U O O O O O U O O O U O O O O O O U O O O O U O O O O U O U O U", "tags": "010000101011000010001100101101100111011101101010101010001111111000110110212121212221211122121222221122121221111222212111122112112111222211111221111111111111111111111111111111111111111111111111", "positions_angstrom": [[1.927, 1.31, 7.851], [2.059, 9.96, 14.208], [3.949, 4.829, 6.08], [0.362, 1.265, 5.73], [1.901, 1.433, 6.218], [4.692, 8.739, 5.596], [4.906, 0.078, 18.175], [2.369, 4.428, 6.21], [10.356, 1.011, 14.532], [0.579, 6.617, 7.653], [2.46, 9.894, 17.366], [6.601, 5.01, 11.964], [9.398, 4.539, 7.431], [5.057, 4.369, 8.28], [8.849, 8.543, 6.275], [2.846, 0.21, 5.703], [1.982, 8.457, 11.435], [0.757, 1.27, 8.967], [10.086, 7.746, 5.554], [2.122, 8.178, 6.074], [8.117, 10.256, 12.917], [8.723, 9.776, 15.672], [7.41, 8.107, 5.642], [7.438, 3.297, 8.656], [5.182, 2.126, 9.316], [5.612, 6.641, 6.889], [5.047, 7.84, 9.64], [8.206, 4.712, 17.476], [5.364, 5.053, 6.849], [10.435, 3.813, 12.152], [2.915, 2.593, 12.321], [6.166, 9.104, 7.714], [8.04, 3.655, 7.179], [9.188, 6.934, 16.389], [0.314, 5.004, 9.78], [8.702, 8.457, 9.459], [9.86, 1.13, 8.163], [0.94, 0.443, 13.486], [3.878, 1.565, 11.539], [0.59, 2.484, 9.954], [2.357, 2.89, 5.656], [8.12, 9.904, 10.051], [0.993, 9.999, 17.993], [6.804, 4.389, 6.368], [0.806, 3.822, 10.814], [1.598, 4.3, 7.665], [3.325, 5.731, 13.904], [5.981, 8.136, 6.406], [6.518, 1.07, 11.38], [1.528, 5.65, 5.455], [5.101, 1.192, 10.606], [9.491, 1.085, 6.575], [5.972, 3.51, 9.284], [8.904, 10.156, 6.124], [3.611, 9.394, 7.902], [0.962, 7.053, 6.136], [8.162, 5.309, 11.926], [10.112, 8.333, 10.243], [7.614, 7.351, 9.944], [1.08, 10.443, 9.832], [6.798, 6.975, 15.268], [7.386, 10.209, 11.493], [6.202, 7.59, 10.732], [8.875, 8.168, 7.849], [4.966, 9.235, 8.792], [0.256, 5.11, 8.169], [6.102, 4.001, 10.799], [9.514, 0.661, 15.882], [3.306, 9.262, 6.302], [0.722, 9.318, 10.93], [4.864, 10.262, 9.969], [8.444, 2.309, 6.355], [2.611, 6.604, 27.483], [2.151, 6.471, 17.476], [2.607, 1.355, 27.486], [0.478, 2.919, 21.491], [6.109, 9.044, 27.542], [9.611, 2.809, 23.777], [4.356, 1.394, 25.532], [3.839, 0.207, 21.373], [9.61, 5.233, 26.012], [4.359, 2.648, 27.116], [0.86, 7.896, 27.113], [10.485, 4.483, 20.348], [7.858, 7.897, 27.113], [2.868, 10.43, 23.776], [0.842, 6.7, 23.429], [2.614, 7.761, 23.648], [7.858, 1.397, 25.531], [0.859, 2.646, 27.114], [0.85, 1.966, 23.393], [2.61, 9.045, 27.545], [6.419, 2.496, 18.971], [0.861, 4.118, 25.725], [0.855, 1.396, 25.53], [2.61, 3.796, 27.543], [9.608, 6.601, 27.484], [7.856, 6.647, 25.529], [8.77, 0.952, 19.116], [10.229, 1.288, 20.415], [6.107, 6.603, 27.484], [9.609, 3.792, 27.537], [2.956, 2.084, 18.754], [2.612, 10.483, 26.017], [9.598, 9.494, 22.482], [6.109, 1.354, 27.486], [6.109, 5.233, 26.013], [8.519, 3.786, 20.167], [9.654, 7.947, 23.764], [8.028, 6.669, 23.475], [8.324, 2.589, 18.249], [7.859, 9.37, 25.726], [6.109, 10.483, 26.016], [9.61, 9.041, 27.537], [6.11, 3.795, 27.54], [8.026, 1.688, 23.446], [4.357, 6.644, 25.527], [8.612, 1.889, 16.415], [0.863, 8.452, 22.026], [0.623, 4.376, 16.779], [6.141, 5.792, 23.878], [4.359, 4.118, 25.726], [4.359, 7.895, 27.114], [9.458, 0.222, 24.028], [7.065, 3.408, 22.586], [7.86, 2.648, 27.114], [2.874, 9.064, 22.165], [0.376, 7.708, 20.106], [4.359, 9.368, 25.727], [2.496, 5.369, 23.842], [4.209, 1.314, 23.184], [4.231, 6.394, 23.33], [9.611, 10.483, 26.014], [0.863, 9.369, 25.727], [2.61, 5.233, 26.013], [7.859, 4.119, 25.725], [6.115, 0.787, 23.758], [4.632, 8.046, 22.24], [2.739, 2.6, 23.346], [9.193, 8.69, 20.577], [7.357, 7.609, 18.755], [9.61, 1.351, 27.486], [0.858, 6.644, 25.529], [1.879, 4.748, 19.612], [2.372, 3.772, 11.316], [9.002, 4.709, 14.578], [4.041, 8.254, 12.943], [4.987, 1.112, 19.693], [9.591, 5.484, 23.89], [3.676, 6.072, 19.448], [1.668, 1.719, 12.839], [0.676, 0.421, 22.096], [5.78, 6.385, 11.678], [0.616, 6.42, 12.242], [3.874, 9.998, 15.821], [5.143, 6.611, 17.2], [8.653, 0.823, 21.732], [0.967, 10.42, 19.551], [8.833, 7.64, 13.542], [6.542, 4.275, 20.975], [7.467, 8.705, 14.267], [0.208, 0.51, 17.019], [6.253, 5.214, 19.366], [0.368, 8.491, 18.099], [4.024, 4.5, 18.512], [0.052, 2.849, 18.876], [6.977, 8.176, 20.583], [4.904, 7.514, 19.69], [7.558, 6.207, 21.484], [0.23, 10.069, 12.305], [2.395, 7.763, 13.419], [4.625, 5.291, 21.513], [6.103, 4.517, 13.406], [10.215, 6.147, 18.976], [5.091, 2.333, 21.235], [6.466, 8.85, 11.757], [1.011, 7.127, 14.687], [1.937, 3.324, 17.748], [0.256, 6.083, 21.517], [3.588, 8.206, 15.571], [7.515, 8.555, 22.559], [2.447, 7.607, 20.292], [9.84, 5.539, 13.24], [6.409, 10.021, 20.361], [3.055, 3.81, 16.198], [3.745, 3.138, 13.568], [5.947, 9.692, 14.893], [4.564, 4.6, 14.81], [5.881, 4.126, 16.075], [6.855, 5.973, 17.189], [4.053, 1.258, 15.759], [0.391, 6.604, 16.904]]}, "structure_after_r2SCAN": {"cell_angstrom": [10.5, 10.5, 33.0], "elements": "O O O O Si O O Si O O O Si O O Si O O Si O O O O O O O O O O Si O Si O Si O O Si O Si O O O O Si O Si O O Si O O Si Si Si O O Si O O O O O Si Si O Si Si O Si Si Si O O O O O O O O O O Hf Hf Hf Hf Hf O Hf O O Hf Hf O O O O O O O O Hf O O O Hf Hf O Hf O O Hf Hf O Hf O O Hf O O O O O O Hf O O Hf Hf Hf O O Hf Hf Hf O Hf O O O O O O O O O O O O U O U O O O O U O O O O U U O O O O O U O O O U O O O O O O U O O O O U O O O O U O U O U", "tags": "010000101011000010001100101101100111011101101010101010001111111000110110212121212221211122121222221122121221111222212111122112112111222211111221111111111111111111111111111111111111111111111111", "positions_angstrom": [[1.927, 1.31, 7.851], [2.002, 9.85, 14.227], [3.949, 4.829, 6.08], [0.362, 1.265, 5.73], [1.901, 1.433, 6.218], [4.692, 8.739, 5.596], [4.802, -0.025, 18.028], [2.369, 4.428, 6.21], [10.298, 0.866, 14.475], [0.579, 6.617, 7.653], [2.323, 9.52, 17.485], [6.51, 4.975, 12.017], [9.398, 4.539, 7.431], [5.057, 4.369, 8.28], [8.849, 8.543, 6.275], [2.846, 0.21, 5.703], [2.139, 8.472, 11.303], [0.757, 1.27, 8.967], [10.086, 7.746, 5.554], [2.122, 8.178, 6.074], [8.079, 10.235, 12.948], [8.594, 9.641, 15.593], [7.41, 8.107, 5.642], [7.438, 3.297, 8.656], [5.155, 2.139, 9.341], [5.612, 6.641, 6.889], [5.078, 7.834, 9.637], [8.04, 4.5, 17.449], [5.364, 5.053, 6.849], [10.524, 3.939, 12.188], [2.861, 2.489, 12.322], [6.166, 9.104, 7.714], [8.04, 3.655, 7.179], [8.862, 6.821, 16.486], [0.334, 5.009, 9.783], [8.748, 8.432, 9.457], [9.86, 1.13, 8.163], [0.892, 0.305, 13.446], [3.974, 1.54, 11.649], [0.531, 2.486, 9.955], [2.357, 2.89, 5.656], [8.195, 9.868, 10.087], [0.799, 9.686, 17.951], [6.804, 4.389, 6.368], [0.826, 3.816, 10.802], [1.598, 4.3, 7.665], [3.113, 5.795, 13.752], [5.981, 8.136, 6.406], [6.578, 1.08, 11.326], [1.528, 5.65, 5.455], [5.127, 1.187, 10.62], [9.491, 1.085, 6.575], [5.97, 3.511, 9.281], [8.904, 10.156, 6.124], [3.611, 9.394, 7.902], [0.962, 7.053, 6.136], [8.087, 5.147, 12.179], [10.199, 8.276, 10.151], [7.666, 7.335, 9.996], [1.085, 10.469, 9.863], [6.52, 6.959, 15.323], [7.416, 10.211, 11.491], [6.228, 7.594, 10.732], [8.875, 8.168, 7.849], [4.966, 9.235, 8.792], [0.256, 5.11, 8.169], [6.096, 4.026, 10.788], [9.44, 0.499, 15.816], [3.306, 9.262, 6.302], [0.791, 9.25, 10.861], [4.867, 10.267, 9.966], [8.444, 2.309, 6.355], [2.366, 6.357, 27.388], [1.879, 6.211, 17.306], [2.362, 1.108, 27.39], [0.222, 2.663, 21.404], [5.863, 8.797, 27.446], [9.357, 2.578, 23.688], [4.11, 1.147, 25.436], [3.632, -0.027, 21.251], [9.364, 4.986, 25.916], [4.114, 2.401, 27.02], [0.615, 7.649, 27.018], [10.259, 4.219, 20.254], [7.612, 7.65, 27.018], [2.662, 10.176, 23.665], [0.608, 6.451, 23.329], [2.376, 7.529, 23.555], [7.613, 1.15, 25.435], [0.614, 2.399, 27.019], [0.586, 1.724, 23.327], [2.364, 8.798, 27.45], [6.198, 2.291, 18.987], [0.615, 3.871, 25.63], [0.61, 1.149, 25.434], [2.364, 3.549, 27.448], [9.362, 6.354, 27.388], [7.611, 6.4, 25.433], [8.54, 0.717, 19.002], [9.999, 1.022, 20.331], [5.862, 6.356, 27.388], [9.364, 3.545, 27.441], [2.709, 1.772, 18.828], [2.366, 10.236, 25.921], [9.392, 9.255, 22.385], [5.863, 1.108, 27.39], [5.863, 4.986, 25.917], [8.271, 3.586, 20.069], [9.413, 7.706, 23.649], [7.794, 6.412, 23.401], [8.143, 2.373, 18.17], [7.613, 9.123, 25.63], [5.864, 10.236, 25.92], [9.364, 8.794, 27.441], [5.864, 3.548, 27.445], [7.785, 1.457, 23.355], [4.111, 6.398, 25.431], [8.544, 1.728, 16.332], [0.645, 8.193, 21.905], [0.565, 3.95, 16.745], [5.891, 5.543, 23.764], [4.113, 3.871, 25.631], [4.113, 7.648, 27.018], [9.21, -0.015, 23.923], [6.874, 3.2, 22.442], [7.614, 2.401, 27.019], [2.631, 8.837, 22.091], [0.137, 7.457, 19.993], [4.114, 9.121, 25.631], [2.263, 5.132, 23.714], [3.974, 1.105, 23.129], [3.988, 6.164, 23.24], [9.365, 10.236, 25.918], [0.617, 9.122, 25.632], [2.364, 4.986, 25.918], [7.613, 3.872, 25.629], [5.879, 0.563, 23.653], [4.387, 7.792, 22.112], [2.477, 2.348, 23.278], [8.924, 8.418, 20.506], [7.095, 7.463, 18.69], [9.364, 1.104, 27.391], [0.613, 6.397, 25.434], [1.609, 4.414, 19.403], [2.393, 3.656, 11.274], [9.366, 4.864, 14.807], [4.027, 8.183, 13.042], [4.79, 0.881, 19.678], [9.353, 5.245, 23.781], [3.536, 5.863, 19.258], [1.612, 1.532, 12.701], [0.468, 0.163, 22.02], [5.828, 6.41, 11.712], [0.641, 6.588, 12.168], [3.63, 9.964, 15.919], [4.83, 6.184, 17.127], [8.433, 0.588, 21.632], [0.68, 10.058, 19.514], [8.552, 7.578, 13.542], [6.3, 4.047, 20.845], [7.228, 8.711, 14.251], [0.131, 0.251, 16.941], [6.033, 5.067, 19.239], [0.135, 8.198, 17.965], [3.818, 4.138, 18.575], [-0.199, 2.565, 18.801], [6.725, 7.926, 20.538], [4.63, 7.368, 19.51], [7.333, 5.98, 21.386], [0.251, 9.805, 12.319], [2.312, 7.695, 13.294], [4.421, 5.079, 21.326], [5.812, 4.481, 13.383], [10.001, 5.88, 18.851], [4.849, 2.114, 21.233], [6.437, 8.883, 11.737], [0.766, 6.951, 14.687], [1.823, 3.015, 17.743], [0.04, 5.824, 21.399], [3.599, 8.183, 15.59], [7.233, 8.312, 22.468], [2.195, 7.276, 20.108], [9.864, 5.659, 13.234], [6.147, 9.798, 20.292], [3.065, 3.942, 16.157], [3.498, 3.074, 13.669], [5.802, 9.802, 14.906], [4.363, 4.574, 14.832], [5.845, 4.061, 16.003], [6.712, 5.816, 17.096], [3.242, 1.235, 16.063], [0.098, 6.297, 16.786]]}, "run_times": ["melt and quench of 2 cells with the learned potential PET-MAD, 64 runs (192 atoms): 3,184 to 7,906 s each on 4 vCPUs (AMD EPYC, Intel Xeon).", "r²SCAN relaxation, 128 runs (192 atoms): 1,016 to 10,690 s each on 16 vCPUs (AMD EPYC, Intel Xeon).", "HSE06 single point, 4 runs (192 atoms): 844 to 1,442 s each on 16 vCPUs (AMD EPYC)."]}